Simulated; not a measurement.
{"formula": "Y3BiSb2", "space_group": "P-3m1", "property": "optical response and colour of a metal", "method": {"name": "r²SCAN+rVV10", "program": "dft", "known_error": "In our tests on 21 metals, its reflectance near 633 nm missed the measured one by 4 percentage points in the median, but by 19 to 28 in copper, TiN and AuAl₂, and in an earlier test by 38 in VN."}, "notes": ["The spectrum is that of independent particles, without local fields or spin–orbit coupling. The free electrons' damping isn't calculated, but taken as 0.1 eV. The transitions between bands are smeared by 0.1 eV, and their lifetimes, which would smooth peaks and dips, are left out.", "A reflectance is a flat surface's at normal incidence, and the colour is that of its mirror reflection in daylight. They and ε are means over polarisations. The film is free-standing and has that mean ε, and the sunlight is AM1.5G. The sphere is far smaller than the wavelength, and a value for a range is a mean over photon energy.", "The lowest plasmon is taken as the first energy at which ε₁ rises through zero with an ε₂ under 2, or under 5 if that zero is sharp. The strongest peak of energy loss can lie far higher. Over 8 eV ε₁ often grazes zero, so the plasmon can be many eV wide, and another zero could have counted. Its energy hasn't been tested against measurement."], "values": {"unscreened_plasma_energy_of_free_electrons_eV": 2.24, "polarisation_of_plasmon_and_onset": "none, as they are those of the mean ε", "lowest_plasmon_eV": 14.94, "interband_onset_eV": null, "reflectance_percent": {"450 nm": 39, "550 nm": 40, "633 nm": 41, "650 nm": 40}, "permittivity_at_633_nm": {"ε1": 10, "ε2": 13}, "interband_ε2": {"0.5 eV": 3.4, "0.75 eV": 0.67, "1 eV": 8.7, "1.25 eV": 15, "1.5 eV": 13, "2 eV": 13, "3 eV": 11, "5 eV": 9.7}, "colour_CIELAB": {"L*": 70, "a*": 0, "b*": 1, "C*": 1}, "sunlight_absorbed_by_an_opaque_piece_percent": 60, "daylight_through_a_10_nm_film_percent": 33, "width_of_hyperbolic_range_eV": 0.0, "absorption_of_a_small_sphere_in_water_um2_per_um3": {"400 to 700 nm": 12, "700 to 1350 nm": 4.4}, "mean_interband_ε2_from_800_to_2500_nm": 8.4}, "structure": {"cell": {"a": 4.394, "c": 10.784}, "sites": [["Y", "1a", 0, 0, 0], ["Y", "2d", "1/3", "2/3", 0.3288], ["Bi", "1b", 0, 0, 0.5], ["Sb", "2d", "1/3", "2/3", 0.835]], "relaxed_in": "r²SCAN+rVV10", "starting_structure": "a calculated one from the Open Quantum Materials Database"}, "ground_state": {"method": "r²SCAN+rVV10", "program": "dft", "energy_above_hull_meV_per_atom": 0, "magnetic_order": "none"}, "notes_on_the_results": {"notes": ["The mean ε₁ first rises through zero at 0.56 eV, but with an ε₂ of 4.9 that is too damped to count as a plasmon. With such a loss a zero counts only if its width is under a fifth of its energy, and this one's width is 0.14 eV, which depends on the assumed damping. The lowest zero that is sharp, or has little loss, is the plasmon at 14.94 eV.", "Up to 8 eV, the mean ε₂ of the transitions between bands has local peaks of 15 at 1.2 eV and 8.8 at 6.8 eV. It is already over 1 at 0.3 eV, the lowest energy that is looked at, so no onset is given. A clear window, in which it stays under 1 just above the plasmon, is looked for only where the plasmon lies under 5 eV.", "Between 0.5 and 5 eV, a small sphere of it in water absorbs with its most prominent peak at 0.53 eV, where its cross-section for each volume is 9.0 μm² per μm³ and ε is −1.7 + 5.4i for the polarisation that absorbs most. By 5 eV that cross-section has risen further, to 55. The sphere's plasmon needs ε₁ near −3.5 and a small ε₂."]}, "run_times": {"this_property": ["r²SCAN+rVV10 single point with independent-particle optics (6 atoms, 400 k-points, 105 bands, k·p interpolation between the k-points): 49 s on 4 vCPUs (AMD EPYC)."]}}